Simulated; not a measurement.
{"formula": "C14H32B2MnO18", "space_group": "P-1", "property": "electric field gradients and quadrupole couplings", "method": {"name": "r²SCAN+rVV10", "program": "dft", "known_error": "In our tests on 74 crystals, none a known magnet or with a U, 83 quadrupole couplings lay typically 10% from the measured ones, but small ones can be far off, and in four salts with nearly degenerate d orbitals Fe's Mössbauer splittings were mostly 1.6 to 3 times too large."}, "notes": ["The gradients are for atoms at rest. Vzz is the tensor's principal value of largest size. A coupling is the size of eQVzz/h, for the isotope's tabulated quadrupole moment Q (Stone, IAEA, INDC(NDS)-0833, 2021). A site's number counts its element's sites in the structure's order.", "The gradients are those of the magnetic state, whose order, uneven filling of the orbitals or slight distortion can give a site a gradient or an asymmetry that the structure's symmetry forbids. Where it makes a site's atoms differ, the largest is given. An NQR line leaves out the hyperfine field of that order, which would split it.", "Our tests had no ²H. Where water or a CH₃, NH₃ or NH₄ group turns, a measured coupling is an average, and can be far smaller.", "The remaining notes are on the crystal's structure and ground state.", "Without a U, the gap in r²SCAN+rVV10 of a compound with moments on an open d shell can be several times too narrow.", "r²SCAN+rVV10 can choose the wrong magnetic order, or give one to a crystal that really has none."], "caution": "Some of these results are doubtful; see the notes after them.", "structure": {"cell": {"a": 6.556, "b": 9.564, "c": 9.76, "alpha": 98.44, "beta": 92.1, "gamma": 107.3}, "sites": [["Mn", "1a", 0, 0, 0], ["H", "2i", 0.007, 0.8933, 0.3698], ["H", "2i", 0.0736, 0.2867, 0.9565], ["H", "2i", 0.1745, 0.7849, 0.0578], ["H", "2i", 0.1803, 0.2247, 0.2488], ["H", "2i", 0.184, 0.0641, 0.2718], ["H", "2i", 0.1895, 0.3273, 0.5178], ["H", "2i", 0.2114, 0.839, 0.3604], ["H", "2i", 0.2065, 0.3307, 0.7714], ["H", "2i", 0.2354, 0.4395, 0.1857], ["H", "2i", 0.239, 0.0234, 0.5495], ["H", "2i", 0.2842, 0.0464, 0.8084], ["H", "2i", 0.3422, 0.6831, 0.2186], ["H", "2i", 0.3951, 0.1711, 0.6355], ["H", "2i", 0.3636, 0.8027, 0.5875], ["H", "2i", 0.3743, 0.8058, 0.8394], ["H", "2i", 0.4202, 0.1378, 0.943], ["B", "2i", 0.2762, 0.56, 0.3722], ["C", "2i", 0.23, 0.4324, 0.5884], ["C", "2i", 0.2381, 0.4336, 0.7305], ["C", "2i", 0.2764, 0.5645, 0.5332], ["C", "2i", 0.2915, 0.5682, 0.8224], ["C", "2i", 0.3033, 0.5689, 0.975], ["C", "2i", 0.3278, 0.6982, 0.6266], ["C", "2i", 0.3348, 0.7008, 0.7694], ["O", "2i", 0.041, 0.8093, 0.0701], ["O", "2i", 0.1497, 0.1215, 0.2045], ["O", "2i", 0.1636, 0.9258, 0.388], ["O", "2i", 0.2235, 0.4277, 0.2852], ["O", "2i", 0.2475, 0.4475, 0.0202], ["O", "2i", 0.2623, 0.0917, 0.639], ["O", "2i", 0.3067, 0.045, 0.9081], ["O", "2i", 0.3346, 0.6933, 0.3222], ["O", "2i", 0.3682, 0.6934, 0.0564]], "relaxed_in": "r²SCAN+rVV10", "starting_structure": "a measured one from the Crystallography Open Database"}, "values": {"sites": {"Mn": {"Vzz_1e21_V_per_m2": 2.4, "asymmetry": 0.9, "isotope": "55Mn", "quadrupole_coupling_size_MHz": 19.2, "highest_NQR_line_MHz": 5.16}, "H1": {"Vzz_1e21_V_per_m2": 3.41, "asymmetry": 0.12, "isotope": "2H", "quadrupole_coupling_size_MHz": 0.236, "highest_NQR_line_MHz": 0.184}, "H2": {"Vzz_1e21_V_per_m2": 2.99, "asymmetry": 0.13, "isotope": "2H", "quadrupole_coupling_size_MHz": 0.207, "highest_NQR_line_MHz": 0.162}, "H3": {"Vzz_1e21_V_per_m2": 3.52, "asymmetry": 0.12, "isotope": "2H", "quadrupole_coupling_size_MHz": 0.243, "highest_NQR_line_MHz": 0.19}, "H4": {"Vzz_1e21_V_per_m2": 3.63, "asymmetry": 0.15, "isotope": "2H", "quadrupole_coupling_size_MHz": 0.251, "highest_NQR_line_MHz": 0.198}, "H5": {"Vzz_1e21_V_per_m2": 3.58, "asymmetry": 0.13, "isotope": "2H", "quadrupole_coupling_size_MHz": 0.247, "highest_NQR_line_MHz": 0.193}, "H6": {"Vzz_1e21_V_per_m2": 2.87, "asymmetry": 0.06, "isotope": "2H", "quadrupole_coupling_size_MHz": 0.198, "highest_NQR_line_MHz": 0.151}, "H7": {"Vzz_1e21_V_per_m2": 3.51, "asymmetry": 0.11, "isotope": "2H", "quadrupole_coupling_size_MHz": 0.243, "highest_NQR_line_MHz": 0.189}, "H8": {"Vzz_1e21_V_per_m2": 2.87, "asymmetry": 0.06, "isotope": "2H", "quadrupole_coupling_size_MHz": 0.199, "highest_NQR_line_MHz": 0.152}, "H9": {"Vzz_1e21_V_per_m2": 2.74, "asymmetry": 0.13, "isotope": "2H", "quadrupole_coupling_size_MHz": 0.189, "highest_NQR_line_MHz": 0.148}, "H10": {"Vzz_1e21_V_per_m2": 3.07, "asymmetry": 0.13, "isotope": "2H", "quadrupole_coupling_size_MHz": 0.212, "highest_NQR_line_MHz": 0.166}, "H11": {"Vzz_1e21_V_per_m2": 3.34, "asymmetry": 0.13, "isotope": "2H", "quadrupole_coupling_size_MHz": 0.231, "highest_NQR_line_MHz": 0.181}, "H12": {"Vzz_1e21_V_per_m2": 2.48, "asymmetry": 0.11, "isotope": "2H", "quadrupole_coupling_size_MHz": 0.171, "highest_NQR_line_MHz": 0.133}, "H13": {"Vzz_1e21_V_per_m2": 3.64, "asymmetry": 0.11, "isotope": "2H", "quadrupole_coupling_size_MHz": 0.252, "highest_NQR_line_MHz": 0.196}, "H14": {"Vzz_1e21_V_per_m2": 2.87, "asymmetry": 0.06, "isotope": "2H", "quadrupole_coupling_size_MHz": 0.199, "highest_NQR_line_MHz": 0.152}, "H15": {"Vzz_1e21_V_per_m2": 2.8, "asymmetry": 0.05, "isotope": "2H", "quadrupole_coupling_size_MHz": 0.194, "highest_NQR_line_MHz": 0.148}, "H16": {"Vzz_1e21_V_per_m2": 3.53, "asymmetry": 0.12, "isotope": "2H", "quadrupole_coupling_size_MHz": 0.244, "highest_NQR_line_MHz": 0.19}, "B": {"Vzz_1e21_V_per_m2": 3.07, "asymmetry": 0.48, "Vzz_axis": "along a", "isotope": "11B", "quadrupole_coupling_size_MHz": 3.01, "highest_NQR_line_MHz": 1.56}, "C1": {"Vzz_1e21_V_per_m2": 3.15, "asymmetry": 0.13}, "C2": {"Vzz_1e21_V_per_m2": 3.3, "asymmetry": 0.11}, "C3": {"Vzz_1e21_V_per_m2": 3.94, "asymmetry": 0.4}, "C4": {"Vzz_1e21_V_per_m2": 2.38, "asymmetry": 0.59}, "C5": {"Vzz_1e21_V_per_m2": 3.92, "asymmetry": 0.46}, "C6": {"Vzz_1e21_V_per_m2": 3.12, "asymmetry": 0.16}, "C7": {"Vzz_1e21_V_per_m2": 3.55, "asymmetry": 0.09}, "O1": {"Vzz_1e21_V_per_m2": -12.8, "asymmetry": 0.74, "isotope": "17O", "quadrupole_coupling_size_MHz": 7.95, "highest_NQR_line_MHz": 2.19}, "O2": {"Vzz_1e21_V_per_m2": -14.9, "asymmetry": 0.68, "isotope": "17O", "quadrupole_coupling_size_MHz": 9.2, "highest_NQR_line_MHz": 2.57}, "O3": {"Vzz_1e21_V_per_m2": -12.9, "asymmetry": 0.83, "isotope": "17O", "quadrupole_coupling_size_MHz": 7.96, "highest_NQR_line_MHz": 2.16}, "O4": {"Vzz_1e21_V_per_m2": 8.95, "asymmetry": 0.29, "isotope": "17O", "quadrupole_coupling_size_MHz": 5.54, "highest_NQR_line_MHz": 1.64}, "O5": {"Vzz_1e21_V_per_m2": -11.9, "asymmetry": 0.68, "isotope": "17O", "quadrupole_coupling_size_MHz": 7.39, "highest_NQR_line_MHz": 2.06}, "O6": {"Vzz_1e21_V_per_m2": -12.4, "asymmetry": 0.86, "isotope": "17O", "quadrupole_coupling_size_MHz": 7.67, "highest_NQR_line_MHz": 2.07}, "O7": {"Vzz_1e21_V_per_m2": -12.9, "asymmetry": 0.79, "isotope": "17O", "quadrupole_coupling_size_MHz": 8.01, "highest_NQR_line_MHz": 2.2}, "O8": {"Vzz_1e21_V_per_m2": 8.69, "asymmetry": 0.29, "isotope": "17O", "quadrupole_coupling_size_MHz": 5.38, "highest_NQR_line_MHz": 1.59}, "O9": {"Vzz_1e21_V_per_m2": -11.4, "asymmetry": 0.84, "isotope": "17O", "quadrupole_coupling_size_MHz": 7.09, "highest_NQR_line_MHz": 1.93}}}, "ground_state": {"method": "r²SCAN+rVV10", "program": "dft", "energy_above_hull_meV_per_atom": 99, "magnetic_order": "ferromagnetic", "kind_of_order_is_decided_in_this_method": false}, "notes_on_the_results": {"notes": ["By Löwdin's projections, B's p orbital along the axis of Vzz holds 0.48 electrons, and the two across it 0.66 each on average. These counts move charge from anions to cations, so they compare only between sites with like neighbours, and to about 0.03 electron. In our tests an imbalance of under 0.2 electron followed the gradient poorly.", "Where the asymmetry is near 1, Vzz's sign and axis say little.", "The remaining notes are on the crystal's structure and ground state.", "Its volume ends 6% smaller than in the measured structure from which it began. The calculation leaves out thermal and zero-point expansion.", "The magnetic order is undecided, since the lowest states are too close to rank with confidence."]}, "run_times": {"this_property": ["r²SCAN+rVV10 single point with electric field gradients (67 atoms, 72 k-points, spin-polarised): 74 s on 16 vCPUs (AMD EPYC).", "r²SCAN+rVV10 single point (67 atoms, 72 k-points, spin-polarised): 1.8 min on 16 vCPUs (AMD EPYC).", "Together these used 49 vCPU-minutes."]}}